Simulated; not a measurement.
{"material": "amorphous Be₀.₉Ta₀.₁O₁.₁₅ on 4H-SiC", "family": "amorphous insulators on GaN and silicon carbide", "design": {"channel": "4H-SiC", "host": "Be", "guest": "Ta", "share": 0.1, "nitrogen": 0}, "what": "one cell of amorphous Be₀.₉Ta₀.₁O₁.₁₅", "formula": "Be59Ta6O74", "method": "Quenched from the melt with the learned potential PET-MAD, which also gave the vibrations, and relaxed with its cell in r²SCAN (our DFT code). The gap with vibrations is from one snapshot, so its difference from the gap at rest is noisy. A gap is at Γ. It passes over one filled level for every 20 anions, and up to as many empty ones that are spread over fewer than ten atoms. The optical permittivity is from r²SCAN in VASP.", "check_against_measurements": {"summary": "Barriers for holes were compared with 18 photoemission values from three groups, mostly of simple oxides on GaN. A change of insulator within one group's values was 0.63 eV off, against 1.03 eV for predicting no change, but among the metal oxides alone it was hardly better than predicting no change. Barriers for electrons failed the same check (1.6 eV off, no better than no change), and oxynitrides, the interface's own dipole and the other properties are unchecked.", "properties": {"barrier for holes": {"bar": "missed, with an error in a change of 0.63 eV, where 0.5 was allowed and predicting no change gives 1.03", "least_change_taken_as_resolved": "0.65 eV"}}, "failed": {"barrier for electrons": "an error in a change of 1.63 eV, against a bar of 0.50 and 1.60 for predicting no change"}}, "known_limit": "Against 12 measured cases on GaN and SiC, ten of this method's conduction edges were within about 0.8 eV, as often high as low. MgO's was about 3 eV too low, and that of an oxide of Al and Ti 1.5 eV too high. So a change in the barrier for electrons between insulators was no better than predicting none.", "caveats": ["By our own rule, a cell is partly crystallised if its cations' strongest Bragg peak is over half a perfect crystal's. Glassy ones have 0.15 to 0.4 of it, and some lie between.", "The hybrid's gaps of these glasses can miss those of real films by about 2 eV either way. Silica's is 9.9 eV against a measured 8.9 (Afanas'ev and Stesmans, 2000), and MgO's barriers on GaN are 2.3 eV for holes and 0.1 for electrons, against a measured 1.2 and 2.8 (Supardan and colleagues, 2019)."], "quench_ps": 15.0, "partly_crystallised": false, "density_g_cm3": 3.483, "optical_permittivity_zz": 2.857, "gap_ev": {"r2scan": 5.019, "hse06": 6.253, "dielectric_dependent_pbe0": 8.06, "dielectric_dependent_pbe0_with_vibrations": 7.568}, "cations": {"Be": {"anions_around": 3.61, "median_bond_angstrom": 1.613}, "Ta": {"anions_around": 5.333, "median_bond_angstrom": 1.918}}, "largest_force_left_ev_angstrom": 0.031, "structure_from_learned_potential": {"lattice_angstrom": [[11.072, 0.0, 0.0], [0.0, 11.072, 0.0], [0.0, 0.0, 11.072]], "sites_fractional": [["O", 0.4668, 0.7283, 0.9629], ["O", 0.9854, 0.7423, 0.0812], ["O", 0.0026, 0.9196, 0.5189], ["Be", 0.3423, 0.0396, 0.131], ["O", 0.214, 0.7326, 0.0099], ["O", 0.6258, 0.8045, 0.601], ["O", 0.1164, 0.0204, 0.359], ["O", 0.4435, 0.9819, 0.5266], ["O", 0.0531, 0.3813, 0.2019], ["O", 0.0381, 0.2441, 0.7084], ["Be", 0.8577, 0.6625, 0.0707], ["O", 0.5878, 0.5396, 0.8614], ["Be", 0.8704, 0.0442, 0.9417], ["Be", 0.3575, 0.2934, 0.3733], ["Be", 0.8286, 0.6223, 0.5252], ["Be", 0.7102, 0.2971, 0.1647], ["O", 0.5998, 0.2639, 0.0855], ["Be", 0.487, 0.6831, 0.2925], ["Ta", 0.3776, 0.9, 0.3974], ["Be", 0.454, 0.5688, 0.6644], ["Be", 0.5498, 0.6858, 0.8467], ["Be", 0.5286, 0.2408, 0.9689], ["Be", 0.5124, 0.2824, 0.5523], ["O", 0.388, 0.4521, 0.6953], ["Be", 0.5752, 0.9469, 0.5916], ["Be", 0.1217, 0.88, 0.3118], ["Be", 0.144, 0.2649, 0.9145], ["O", 0.7516, 0.3603, 0.8136], ["Be", 0.6043, 0.3175, 0.3353], ["O", 0.2145, 0.0504, 0.588], ["Be", 0.0995, 0.055, 0.0241], ["Be", 0.1894, 0.4143, 0.4964], ["O", 0.8479, 0.2871, 0.1381], ["O", 0.3492, 0.0224, 0.2826], ["O", 0.5543, 0.7363, 0.1759], ["O", 0.2392, 0.2395, 0.2821], ["Be", 0.02, 0.5209, 0.1746], ["O", 0.2169, 0.8306, 0.2232], ["O", 0.849, 0.565, 0.9544], ["O", 0.6795, 0.7464, 0.8392], ["O", 0.4421, 0.6837, 0.7476], ["O", 0.8439, 0.3665, 0.569], ["Be", 0.2578, 0.8356, 0.0924], ["O", 0.1995, 0.6139, 0.7569], ["O", 0.5936, 0.9159, 0.0032], ["O", 0.2253, 0.3228, 0.0374], ["O", 0.9853, 0.4823, 0.7749], ["O", 0.0136, 0.3254, 0.9641], ["O", 0.8279, 0.7602, 0.479], ["O", 0.6111, 0.3616, 0.4713], ["Be", 0.2202, 0.6927, 0.2544], ["Be", 0.9176, 0.8607, 0.06], ["Be", 0.4563, 0.3474, 0.7591], ["Be", 0.4798, 0.4798, 0.9529], ["O", 0.2702, 0.8681, 0.8109], ["O", 0.886, 0.0098, 0.2997], ["Be", 0.1368, 0.3337, 0.3094], ["Be", 0.1042, 0.6605, 0.0628], ["Be", 0.2646, 0.2204, 0.1279], ["O", 0.3692, 0.1002, 0.7322], ["Be", 0.1438, 0.9649, 0.5], ["Be", 0.9618, 0.4334, 0.4591], ["Be", 0.2508, 0.4718, 0.7259], ["O", 0.4996, 0.7784, 0.4036], ["Ta", 0.8985, 0.2194, 0.6239], ["Be", 0.9201, 0.3406, 0.2384], ["O", 0.1103, 0.6199, 0.217], ["O", 0.0807, 0.3609, 0.4313], ["O", 0.0478, 0.9666, 0.741], ["Be", 0.4676, 0.8631, 0.0063], ["Be", 0.5469, 0.4657, 0.2121], ["O", 0.8159, 0.8881, 0.6734], ["O", 0.2302, 0.8529, 0.457], ["O", 0.7352, 0.5459, 0.4344], ["Be", 0.7389, 0.9977, 0.7389], ["Be", 0.7559, 0.4043, 0.4662], ["O", 0.1562, 0.1171, 0.9042], ["Be", 0.712, 0.8419, 0.9382], ["Be", 0.0311, 0.5322, 0.6475], ["O", 0.597, 0.0073, 0.713], ["O", 0.3017, 0.4288, 0.4126], ["O", 0.3952, 0.1669, 0.0979], ["O", 0.342, 0.5327, 0.9282], ["O", 0.5958, 0.1507, 0.883], ["O", 0.5337, 0.259, 0.6867], ["Be", 0.9787, 0.0343, 0.4049], ["Be", 0.1006, 0.3874, 0.0618], ["O", 0.472, 0.3174, 0.2781], ["Be", 0.2076, 0.095, 0.2774], ["O", 0.7649, 0.9685, 0.8857], ["Be", 0.3013, 0.3926, 0.9298], ["Be", 0.6457, 0.8414, 0.1367], ["O", 0.3568, 0.9227, 0.056], ["Be", 0.4896, 0.2397, 0.165], ["Be", 0.9466, 0.813, 0.4418], ["Be", 0.5519, 0.72, 0.5237], ["Ta", 0.2095, 0.0182, 0.765], ["Be", 0.7377, 0.2157, 0.8392], ["O", 0.3981, 0.2204, 0.4955], ["O", 0.6821, 0.2012, 0.3014], ["Be", 0.3732, 0.5309, 0.3551], ["Be", 0.5916, 0.5149, 0.4512], ["O", 0.7796, 0.7982, 0.0631], ["O", 0.7755, 0.6215, 0.6738], ["Be", 0.3534, 0.1089, 0.5825], ["Be", 0.6382, 0.0251, 0.9277], ["Be", 0.9542, 0.9198, 0.6528], ["O", 0.7846, 0.1368, 0.7175], ["O", 0.5286, 0.5886, 0.5529], ["O", 0.0666, 0.5264, 0.0276], ["Ta", 0.3017, 0.6913, 0.8572], ["O", 0.9247, 0.1372, 0.4844], ["Be", 0.0865, 0.3723, 0.7392], ["O", 0.8834, 0.5874, 0.2032], ["Ta", 0.728, 0.0413, 0.3334], ["O", 0.9729, 0.9847, 0.0192], ["Be", 0.9874, 0.7007, 0.2293], ["O", 0.4464, 0.3415, 0.9052], ["O", 0.5096, 0.5166, 0.0872], ["O", 0.8338, 0.1742, 0.9365], ["O", 0.3399, 0.651, 0.2948], ["O", 0.2047, 0.3634, 0.8236], ["Be", 0.5209, 0.1255, 0.7488], ["O", 0.6461, 0.9465, 0.2294], ["Be", 0.7506, 0.8579, 0.5415], ["O", 0.0092, 0.7985, 0.3229], ["O", 0.6902, 0.982, 0.4878], ["O", 0.1868, 0.0847, 0.131], ["Be", 0.8973, 0.2652, 0.0122], ["O", 0.1502, 0.448, 0.625], ["Be", 0.9827, 0.4841, 0.918], ["Be", 0.7861, 0.5062, 0.2958], ["O", 0.5147, 0.543, 0.3307], ["O", 0.9621, 0.5599, 0.5293], ["Be", 0.5082, 0.6529, 0.0778], ["Be", 0.7245, 0.7609, 0.7058], ["O", 0.6784, 0.4196, 0.2385], ["O", 0.8691, 0.3984, 0.3531], ["Ta", 0.7534, 0.5252, 0.8169]]}, "structure_after_r2scan": {"lattice_angstrom": [[10.945, 0.011, 0.152], [0.011, 10.918, 0.358], [0.152, 0.358, 11.19]], "sites_fractional": [["O", 0.4684, 0.7335, 0.9606], ["O", 0.9883, 0.7364, 0.0828], ["O", 0.0224, 0.8645, 0.5442], ["Be", 0.3464, 0.038, 0.1298], ["O", 0.2192, 0.7304, 0.0149], ["O", 0.6232, 0.8152, 0.5972], ["O", 0.1122, 0.0114, 0.3576], ["O", 0.4431, 0.9786, 0.5371], ["O", 0.0477, 0.3654, 0.2076], ["O", 0.0565, 0.2473, 0.7157], ["Be", 0.8612, 0.6521, 0.0696], ["O", 0.5873, 0.5434, 0.8702], ["Be", 0.8774, 0.0431, 0.9339], ["Be", 0.354, 0.2959, 0.3718], ["Be", 0.8222, 0.6128, 0.5216], ["Be", 0.705, 0.3392, 0.134], ["O", 0.5996, 0.2833, 0.0747], ["Be", 0.491, 0.6901, 0.2908], ["Ta", 0.3873, 0.8976, 0.4072], ["Be", 0.4596, 0.5826, 0.6653], ["Be", 0.5512, 0.6899, 0.8476], ["Be", 0.515, 0.2369, 0.9783], ["Be", 0.5062, 0.2762, 0.5528], ["O", 0.3894, 0.4651, 0.6958], ["Be", 0.5464, 0.9314, 0.6249], ["Be", 0.0957, 0.8876, 0.2914], ["Be", 0.1445, 0.2681, 0.9176], ["O", 0.7457, 0.3635, 0.8175], ["Be", 0.5966, 0.3122, 0.3336], ["O", 0.2086, 0.0391, 0.5822], ["Be", 0.1031, 0.0557, 0.0295], ["Be", 0.1847, 0.4136, 0.4971], ["O", 0.8378, 0.3045, 0.1268], ["O", 0.3513, 0.0145, 0.2835], ["O", 0.5564, 0.7436, 0.1702], ["O", 0.2411, 0.2343, 0.2849], ["Be", 0.0158, 0.5095, 0.1854], ["O", 0.1945, 0.8339, 0.2141], ["O", 0.852, 0.56, 0.9576], ["O", 0.6832, 0.7494, 0.8332], ["O", 0.4464, 0.6962, 0.7473], ["O", 0.8549, 0.3355, 0.5675], ["Be", 0.2546, 0.8363, 0.0905], ["O", 0.2038, 0.622, 0.759], ["O", 0.6006, 0.9151, 0.0068], ["O", 0.2251, 0.3213, 0.0381], ["O", 0.9829, 0.487, 0.7747], ["O", 0.0137, 0.326, 0.9659], ["O", 0.8179, 0.755, 0.4806], ["O", 0.6093, 0.3472, 0.4685], ["Be", 0.2123, 0.6965, 0.2591], ["Be", 0.9189, 0.8535, 0.0543], ["Be", 0.4536, 0.3544, 0.761], ["Be", 0.4784, 0.4805, 0.9607], ["O", 0.2397, 0.8755, 0.8111], ["O", 0.9115, 0.14, 0.2857], ["Be", 0.1341, 0.3254, 0.3133], ["Be", 0.1079, 0.655, 0.0692], ["Be", 0.2726, 0.2226, 0.1309], ["O", 0.3556, 0.101, 0.7291], ["Be", 0.1433, 0.9372, 0.507], ["Be", 0.9544, 0.4118, 0.4627], ["Be", 0.2502, 0.4854, 0.7215], ["O", 0.5173, 0.7829, 0.3958], ["Ta", 0.9223, 0.1918, 0.6394], ["Be", 0.9113, 0.2985, 0.2452], ["O", 0.1065, 0.6121, 0.2281], ["O", 0.0809, 0.3466, 0.4385], ["O", 0.0137, 0.0086, 0.7326], ["Be", 0.4735, 0.8611, 0.0152], ["Be", 0.5327, 0.4637, 0.2197], ["O", 0.8112, 0.894, 0.6649], ["O", 0.245, 0.8372, 0.4679], ["O", 0.7368, 0.5319, 0.436], ["Be", 0.7365, 0.9992, 0.737], ["Be", 0.7566, 0.3828, 0.4711], ["O", 0.1536, 0.1204, 0.9076], ["Be", 0.7178, 0.8375, 0.9308], ["Be", 0.0221, 0.5302, 0.6384], ["O", 0.5896, 0.0068, 0.7216], ["O", 0.2963, 0.4309, 0.4098], ["O", 0.4094, 0.1679, 0.1014], ["O", 0.3403, 0.5365, 0.9325], ["O", 0.5888, 0.1507, 0.888], ["O", 0.5235, 0.2617, 0.6882], ["Be", 0.9977, 0.0895, 0.385], ["Be", 0.0968, 0.3809, 0.0681], ["O", 0.4651, 0.3291, 0.2722], ["Be", 0.2141, 0.0874, 0.2785], ["O", 0.7712, 0.9676, 0.8801], ["Be", 0.3, 0.3968, 0.929], ["Be", 0.6639, 0.84, 0.1274], ["O", 0.3595, 0.9238, 0.0569], ["Be", 0.5085, 0.2331, 0.1769], ["Be", 0.9484, 0.796, 0.4519], ["Be", 0.5722, 0.7235, 0.5144], ["Ta", 0.1922, 0.0314, 0.7604], ["Be", 0.7322, 0.218, 0.8412], ["O", 0.3937, 0.2181, 0.4945], ["O", 0.6247, 0.1756, 0.2898], ["Be", 0.3691, 0.5403, 0.3589], ["Be", 0.5924, 0.5114, 0.4522], ["O", 0.784, 0.7845, 0.0497], ["O", 0.7735, 0.621, 0.6725], ["Be", 0.3463, 0.1032, 0.5797], ["Be", 0.6444, 0.0263, 0.9292], ["Be", 0.9528, 0.9189, 0.6485], ["O", 0.7783, 0.1417, 0.7223], ["O", 0.5399, 0.5928, 0.5534], ["O", 0.0679, 0.5235, 0.0339], ["Ta", 0.3012, 0.6961, 0.8585], ["O", 0.9531, 0.1019, 0.5106], ["Be", 0.0888, 0.3797, 0.7428], ["O", 0.8802, 0.5793, 0.2074], ["Ta", 0.7508, 0.0625, 0.3015], ["O", 0.9753, 0.9826, 0.0218], ["Be", 0.9804, 0.6961, 0.2321], ["O", 0.4413, 0.3438, 0.9053], ["O", 0.5024, 0.5206, 0.093], ["O", 0.8319, 0.1728, 0.9377], ["O", 0.3389, 0.6682, 0.2999], ["O", 0.2053, 0.3735, 0.8254], ["Be", 0.5148, 0.1286, 0.7552], ["O", 0.7203, 0.9429, 0.2024], ["Be", 0.7532, 0.868, 0.5312], ["O", 0.9857, 0.8042, 0.3173], ["O", 0.7342, 0.9893, 0.4498], ["O", 0.1929, 0.0855, 0.1334], ["Be", 0.8914, 0.2669, 0.0086], ["O", 0.1505, 0.4594, 0.6219], ["Be", 0.9855, 0.4851, 0.9214], ["Be", 0.7869, 0.4931, 0.298], ["O", 0.5121, 0.5467, 0.3352], ["O", 0.9548, 0.5476, 0.5205], ["Be", 0.5088, 0.6575, 0.0783], ["Be", 0.7284, 0.7647, 0.6987], ["O", 0.6722, 0.4196, 0.2403], ["O", 0.8616, 0.3751, 0.3546], ["Ta", 0.7551, 0.5284, 0.8219]]}, "run_times": ["r²SCAN and HSE06 on the channel's crystal in our DFT code (8 atoms): 8 s on 16 vCPUs (Intel Xeon).", "melt, quench and vibrations of the glass with PET-MAD, 6 runs (139 atoms): 3,179 to 5,063 s each on 4 vCPUs (AMD EPYC).", "r²SCAN relaxation of the glass in our DFT code, 6 runs (139 atoms): 66 to 471 s each on 16 vCPUs (AMD EPYC, Intel Xeon).", "levels of the glass in our DFT code, once with HSE06 and twice with dielectric-dependent PBE0, 6 runs (139 atoms): 142 to 279 s each on 16 vCPUs (AMD EPYC, Intel Xeon).", "melt and quench of the insulator on the channel with PET-MAD, 10 runs (309 atoms): 1,184 to 1,861 s each on 16 vCPUs (AMD EPYC, Intel Xeon).", "r²SCAN relaxation of the stack in our DFT code, 10 runs (405 atoms): 203 to 634 s each on 16 vCPUs (Intel Xeon)."]}